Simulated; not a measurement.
{"formula": "Na6Be8O11", "space_group": "P-1", "property": "refractive index and optical absorption", "method": {"name": "r²SCAN by independent particles, moved to HSE06's gap, without excitons, local fields, phonons or spin–orbit coupling", "program": "dft", "known_error": "In our tests on 54 crystals with direct gaps over 1.2 eV, it missed the refractive index measured below the gap by 3% on average, while Abbe numbers were about a quarter too high, and absorption near the edge was often only half the measured."}, "notes": ["The onsets rest on HSE06's gap, which is too narrow in such oxides, and leave out excitons, which lower a real edge and so take back some of that error: little of it in MgO, and more than all of it in cubic Li₂O.", "The remaining notes are on the crystal's structure and ground state.", "The gap in r²SCAN is typically 20 to 30% too narrow, by our tests."], "values": {"refractive_index_at_long_wavelengths": 1.56, "electronic_permittivity": 2.43, "refractive_index_at_589_nm": 1.57, "refractive_index_at_589_nm_by_polarisation": {"at 60° from b": 1.57, "at 35° from a": 1.57, "at 23° from c": 1.59}, "birefringence_at_long_wavelengths": 0.018, "birefringence_at_589_nm": 0.019, "abbe_number": 58, "onset_of_direct_absorption_at_1_per_μm_eV": 5.7, "onset_above_band_gap_eV": 0.36, "onset_of_direct_absorption_at_10_per_μm_eV": 6.71, "direct_absorption_at_589_nm_per_μm": 0, "efficiency_of_an_ideal_solar_cell_0.5_μm_thick_by_direct_absorption_percent": 0.0}, "structure": {"cell": {"a": 5.204, "b": 6.379, "c": 8.228, "alpha": 103.01, "beta": 94.43, "gamma": 103.22}, "sites": [["Na", "2i", 0.0337, 0.2584, 0.5812], ["Na", "2i", 0.1949, 0.7701, 0.7822], ["Na", "2i", 0.2208, 0.3866, 1.0003], ["Be", "2i", 0.1658, 0.9751, 0.1524], ["Be", "2i", 0.4447, 0.429, 0.3638], ["Be", "2i", 0.4642, 0.735, 0.2549], ["Be", "2i", 0.4763, 0.1364, 0.4493], ["O", "1a", 0, 0, 0], ["O", "2i", 0.2136, 0.7462, 0.149], ["O", "2i", 0.2589, 0.1723, 0.3115], ["O", "2i", 0.3311, 0.6124, 0.4914], ["O", "2i", 0.3633, 0.0501, 0.613], ["O", "2i", 0.4273, 0.4762, 0.7814]], "relaxed_in": "r²SCAN", "starting_structure": "a measured one from the Crystallography Open Database"}, "ground_state": {"method": "r²SCAN", "program": "dft", "energy_above_hull_meV_per_atom": 4, "magnetic_order": "none"}, "notes_on_the_results": {"notes": ["Every transition is moved up by 1.06 eV, which makes the least direct gap 5.39 eV, as in HSE06. The band gap in HSE06 is 5.35 eV, and without phonons nothing is absorbed between the two.", "The transition across r²SCAN's least direct gap, at Γ, is weak: its Kane energy 2|p|²/m is 0.39 eV, as a mean over polarisations. No transition at that point up to 3.0 eV higher has a mean Kane energy of 1 eV.", "Direct absorption that is under 1 per μm, but can still matter in a thick piece, begins at the least direct gap of 5.39 eV.", "Some polarisation reaches 1 per μm at 5.44 eV, and at 5.85 eV all of them do, a spread of 0.41 eV. The first polarisation lies nearly perpendicular to the ab plane and the last at 34° from a, 76° apart."]}, "run_times": {"this_property": ["HSE06 single point with band energies (25 atoms, 24 k-points, bands at 5 k-points): 31 s on 16 vCPUs (AMD EPYC).", "r²SCAN single point with independent-particle optics, 2 runs (25 atoms, 72 k-points): 11 s (1 k-point for the optics, 39 empty bands) and 3.0 min (62 empty bands) on 16 vCPUs (AMD EPYC).", "Together these used 60 vCPU-minutes."]}}